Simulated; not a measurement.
{"formula": "CaFeNiP2", "space_group": "I-4m2", "property": "relaxed structure and formation energy", "method": {"name": "r²SCAN", "program": "dft", "known_error": "On magnetic metals in our tests, it missed measured formation enthalpies by 0.08 eV per atom and volumes by 2% on average. Its competing phases and elements may have used any of our builds. Put on one zero, their energies agreed within 0.13 meV per atom in nine of ten, but about one magnetic run in fifty ended in another state."}, "notes": ["A learned potential took the relaxation's first steps, and DFT finished it. No distortion of lower symmetry was looked for, except any that an order of spins or orbitals brings, so the crystal may be unstable against one.", "The hull is built from a list of measured and predicted phases of these elements, in the same method. Most of those were relaxed by a learned potential and then loosely by DFT, which in a few left the potential's cell as it was.", "In our tests the cohesive energies of 22 transition metals missed by 0.4 eV per atom on average, and a compound carries its elements' errors in proportion.", "The states at the Fermi level are averaged over about 0.1 eV.", "Our list of phases has no other structure of this formula, so none was compared.", "r²SCAN puts the magnetic metals Cr, Fe and Co too low in energy beside many of their compounds, so one that has been made can seem unstable, most of all where that element is among its competing phases. In our tests, the formation energies of CoSb, Co₂P, Zr₂Co, HfCo₂, FeGe, FeSi and Cr₃Si lay about 0.1 to 0.2 eV per atom above measured ones, but those of Pt's alloys with Cr or Fe (CrPt₃, FePt, FePt₃ and Fe₃Pt) lay about as far below.", "r²SCAN can give a metal moments that are too large, or that the real one lacks, and can choose the wrong order."], "values": {"formation_energy_eV_per_atom": -0.839, "energy_above_hull_meV_per_atom": 3, "cohesive_energy_eV_per_atom": 4.47, "band_gap_eV": 0.0, "states_at_fermi_level_per_eV_per_atom": 0.36, "unenhanced_sommerfeld_coefficient_mJ_per_K2_per_mol_of_atoms": 0.84, "density_g_per_cm3": 4.85, "volume_Å3_per_atom": 14.82, "magnetic_order": "antiferromagnetic", "kind_of_order_is_decided_in_this_method": true, "net_moment_μB_per_formula_unit": 0.0, "dimensions_of_bonding": 3, "is_polar": false, "nearest_neighbours_Å": {"Fe–P": 2.25, "Ni–P": 2.25, "Ca–P": 3.04}, "neighbours": {"Ca": "8 P at 3.04 Å [distorted CaP₈ cube; 2 more P at 3.62 Å]", "Fe": "4 P at 2.25 Å and 4 Ni at 2.74 Å [FeP₄ tetrahedron, angles 105 to 119°]", "Ni": "4 P at 2.25 Å and 4 Fe at 2.74 Å [NiP₄ tetrahedron, angles 105 to 119°]", "P": "2 Fe at 2.25 Å, 2 Ni at 2.25 Å, 1 P at 2.63 Å and 4 Ca at 3.04 Å"}, "shortest_distances_of_other_pairs_Å": {"Ca–Fe": 3.14, "Ca–Ni": 3.14, "Ca–Ca": 3.88, "Fe–Fe": 3.88, "Ni–Ni": 3.88}, "lowest_mixture_of_other_formulas": [{"formula": "CaFe2P2", "space_group": "I4/mmm", "share_of_atoms": 0.5, "formation_energy_eV_per_atom": -0.757, "structure_is_from": "the Materials Project"}, {"formula": "CaNi2P2", "space_group": "I4/mmm", "share_of_atoms": 0.5, "formation_energy_eV_per_atom": -0.927, "structure_is_from": "the Materials Project"}], "energy_above_that_mixture_meV_per_atom": 3}, "structure": {"cell": {"a": 3.878, "c": 9.858}, "sites": [["Ca", "2a", 0, 0, 0], ["Fe", "2c", 0, 0.5, 0.25], ["Ni", "2d", 0, 0.5, 0.75], ["P", "4e", 0, 0, 0.3668]], "relaxed_in": "r²SCAN", "before_relaxation": {"source": "a calculated one from the Open Quantum Materials Database", "space_group": "I-4m2", "cell": {"a": 3.872, "c": 9.582}, "sites": [["Ca", "2a", 0, 0, 0], ["Fe", "2c", 0, 0.5, 0.25], ["Ni", "2d", 0, 0.5, 0.75], ["P", "4e", 0, 0, 0.3708]]}}, "notes_on_the_results": {"notes": ["Through its 8 P, Ca shares faces with 4 Ca, edges with 4 Ca, 4 Fe and 4 Ni, and corners with 8 Fe and 8 Ni. Through its 4 P, Fe shares edges with 4 Ca and 4 Ni, and corners with 8 Ca and 4 Fe (Fe–P–Fe 119°). Through its 4 P, Ni shares edges with 4 Ca and 4 Fe, and corners with 8 Ca and 4 Ni (Ni–P–Ni 119°).", "The formation energy is relative to fcc Ca, ferromagnetic bcc Fe, ferromagnetic fcc Ni and black P (measured enthalpies usually start from red P or else from white P, which lies higher)."]}, "run_times": {"relaxation_and_ground_state": ["The learned potential PET-OMat, first guess at the structure, which DFT may not use (5 atoms): 9 s on 4 vCPUs (AMD EPYC).", "r²SCAN single point, 12 runs: from 8 s (5 atoms, 512 k-points, light settings) to 31 s (10 atoms, 256 k-points, spin-polarised, light settings) on 4 vCPUs (AMD EPYC), summing to 3.0 min.", "r²SCAN single point, 3 runs (10 atoms, spin-polarised): from 16 s (288 k-points, light settings) to 24 s (640 k-points) on 16 vCPUs (AMD EPYC), summing to 56 s.", "r²SCAN relaxation (5 atoms, 512 k-points, spin-polarised, 6 steps): 24 s on 4 vCPUs (AMD EPYC).", "r²SCAN relaxation, 2 runs (spin-polarised): 11 s (5 atoms, 1,200 k-points, 4 steps) and 17 s (10 atoms, 256 k-points, 6 steps) on 16 vCPUs (AMD EPYC).", "r²SCAN single point with band energies (10 atoms, 640 k-points, bands at 252 k-points, spin-polarised): 39 s on 16 vCPUs (AMD EPYC).", "Together these used 47 vCPU-minutes."]}}